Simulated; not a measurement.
{"formula": "CuCoPdO4", "space_group": "Imma", "property": "Bader charges", "method": {"name": "r²SCAN+U (U = 3 eV on Cu and 2.3 eV on Co), with Bader's analysis of the density", "program": "our DFT code", "known_error": "In our tests on over 100 crystals, our DFT code's and VASP's mean charges of an element differed by 0.01 e in the median, and by about 0.3 e at most, in perchlorates, where our DFT code's match a calculation with all the electrons."}, "notes": ["Sites are numbered by element in the order of the structure's list, and are given only where an element's atoms differ by 0.05 e or more.", "A Bader charge is not an oxidation state: in a salt it's usually smaller, and in an alloy it also counts how the atoms share the space.", "Our own script averages the atoms' charges, and gives any maximum of the density on a bond between two like atoms of a non-metal or metalloid to those atoms.", "The remaining notes are on the crystal's structure and ground state.", "r²SCAN+U puts Cu's and Ag's filled d levels too high, so such a compound's gap is typically 0.8 to 1.5 eV too narrow, and can close."], "values": {"mean_charges_e": {"Cu": 0.88, "Co": 1.5, "Pd": 1.41, "O": -0.95}, "charges_of_unlike_sites_e": {"O1": -0.98, "O2": -0.92}, "mean_basin_volumes_Å3": {"Cu": 12.3, "Co": 7.3, "Pd": 11.2, "O": 10.3}}, "structure": {"cell": {"a": 5.736, "b": 6.026, "c": 8.331}, "sites": [["Cu", "4e", 0, 0.25, 0.6368], ["Co", "4c", 0.25, 0.25, 0.25], ["Pd", "4a", 0, 0, 0], ["O", "8h", 0, 0.0375, 0.2414], ["O", "8i", 0.233, 0.25, 0.0195]], "relaxed_in": "r²SCAN+U (U = 3 eV on Cu and 2.3 eV on Co)", "starting_structure": "a calculated one from the Alexandria database"}, "ground_state": {"method": "r²SCAN+U", "program": "our DFT code", "energy_above_hull_meV_per_atom": 36, "magnetic_order": "none"}, "run_times": {"this_property": ["Our DFT code, r²SCAN+U single point with Bader charges (14 atoms, 288 k-points): 37 s on 4 vCPUs (AMD EPYC)."]}}